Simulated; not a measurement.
{"formula": "LuNi0.25Fe0.75O3", "space_group": "Pnma", "property": "random alloy", "of": {"alloy": "LuNi1-xFexO3", "x": 0.75}, "method": {"name": "r²SCAN+U (U = 2.5 eV on Fe and 2.4 eV on Ni) on a special quasirandom cell of 80 atoms, at 0 K and without the entropy of mixing; the gap is HSE06's without spin–orbit coupling, from that cell's highest filled level to its lowest empty one", "program": "The DFT code, and icet 4.0 for the arrangement", "known_error": "In our tests on 44 magnetic insulators of 3d metals, HSE06 missed the measured gap, mostly an edge of absorption, by 0.7 eV on average, and was usually too wide."}, "notes": ["The gap is that of one small arrangement, whose outermost levels may lie on a few atoms, so it can differ in a larger cell.", "In our tests two codes' mixing energies differed by up to 1.3 meV per atom, which here would be 0.03 eV in the interaction parameter.", "HSE06 can hold up the moments of an open d shell, and open a false gap in a compound that is really a metal, or make a real gap far too wide.", "r²SCAN+U can choose the wrong magnetic order for an end member, or give one to a crystal that really has none.", "The cell holds only 4 Ni atoms, so it is a rough stand-in for a random alloy.", "The distances are means over each shared site's 6 nearest atoms.", "The formation energy is relative to hcp Lu (ferromagnetic in r²SCAN, unlike the real metal; the moments lower that metal by about 25 meV per Lu atom), Fe's fitted energy, Ni's fitted energy and O₂'s fitted energy."], "structure": {"cell": {"a": 5.583, "b": 7.482, "c": 5.172}, "sites": [["Lu", "4c", 0.0771, 0.25, 0.4778], [{"Ni": 0.25, "Fe": 0.75}, "4a", 0, 0, 0], ["O", "4c", 0.4561, 0.25, 0.6218], ["O", "8d", 0.1881, 0.5607, 0.6916]], "relaxed_in": "r²SCAN+U", "starting_structure": "one between the relaxed LuNiO3 and LuFeO3, both begun in the structure of LuNiO3, which is a measured one from the Crystallography Open Database"}, "values": {"band_gap_eV": 2.13, "mixing_energy_meV_per_atom": 12.5, "interaction_parameter_eV_per_shared_site": 0.333, "formation_energy_eV_per_atom": -2.735, "net_spin_moment_μB_per_atom": 0.0, "mean_sizes_of_spin_moments_in_atomic_spheres_μB": {"Fe": 3.9, "Ni": 0.87}, "density_g_per_cm3": 8.59, "volume_Å3_per_atom": 10.8, "volume_above_vegards_law_percent": 0.1, "mean_nearest_neighbour_distances_Å": {"Ni–O": 1.97, "Fe–O": 2.01}}, "ground_state": {"method": "r²SCAN+U", "program": "dft", "energy_above_hull_meV_per_atom": 15}, "notes_on_the_results": {"notes": ["The cell's spins were started in the antiferromagnetic order that was found for LuFeO3, with its ions' orbitals filled as in the end members. Another cell, which was started in LuNiO3's order, gave a mixing energy of 27.6 meV per atom, at x = 0.75. No other start was tried, so a lower state may exist, and a real alloy's spins may be disordered. The mixing energy is taken from each end member's own lowest state, which for LuNiO3 is ferromagnetic.", "The structure is the supercell's average, in LuNiO3's symmetry, and the atoms lie up to 0.11 Å from its sites. A learned potential took the relaxation's first steps, and DFT finished it."]}, "run_times": {"this_property": ["r²SCAN+U single point, 21 runs (20 atoms): from 13 s (24 k-points, spin-polarised, light settings) to 46 s (48 k-points, spin-polarised) on 4 vCPUs (AMD EPYC), summing to 10 min.", "r²SCAN+U single point, 22 runs (spin-polarised): from 13 s (20 atoms, 96 k-points, light settings) to 87 s (40 atoms, 96 k-points) on 16 vCPUs (AMD EPYC), summing to 14 min.", "r²SCAN+U search for the lowest filling of the orbitals, 5 runs (20 atoms, 12 k-points, spin-polarised, light settings): 22 to 76 s each on 4 vCPUs, summing to 3.8 min.", "r²SCAN+U relaxation, 8 runs (spin-polarised): from 15 s (20 atoms, 54 k-points, 6 steps) to 3.6 min (40 atoms, 48 k-points, 12 steps) on 16 vCPUs (AMD EPYC), summing to 9.7 min.", "r²SCAN+U single point, 5 runs (spin-polarised, light settings): from 31 s (20 atoms, 96 k-points) to 2.2 min (40 atoms, 48 k-points) on 16 vCPUs (AMD EPYC), summing to 6.0 min.", "r²SCAN+U single point with band energies, 3 runs (20 atoms, 192 k-points, spin-polarised): from 26 s (bands at 15 k-points) to 43 s (bands at 201 k-points) on 16 vCPUs (AMD EPYC), summing to 1.8 min.", "The learned potential PET-OMat, first guess at the structure, which DFT may not use (20 atoms): 9 s on 4 vCPUs (Intel Xeon).", "r²SCAN+U single point, 14 runs (20 atoms): from 17 s (48 k-points, light settings) to 2.8 min (54 k-points, spin-polarised) on 4 vCPUs (Intel Xeon), summing to 15 min.", "r²SCAN+U single point, 21 runs (spin-polarised): from 10 s (40 atoms, 24 k-points, light settings) to 33 min (80 atoms, 5×5×5 k-mesh) on 16 vCPUs, summing to 62 min.", "r²SCAN+U relaxation, 7 runs (spin-polarised): from 14 s (20 atoms, 48 k-points, 5 steps) to 19 min (80 atoms, 3×3×3 k-mesh, 7 steps) on 16 vCPUs (Intel Xeon), summing to 39 min.", "r²SCAN+U single point with band energies, 8 runs (spin-polarised): from 25 s (20 atoms, 200 k-points, bands at 10 k-points) to 18 min (80 atoms, 48 k-points, bands at 30 k-points) on 16 vCPUs, summing to 58 min.", "The learned potential PET-OMat, relaxations of the shaken end members, with the choice of their supercell (80 atoms): 44 s on 4 vCPUs (Intel Xeon).", "icet and the learned potential PET-OMat, search for a special quasirandom structure, and its relaxation to start DFT from (80 atoms): 39 s on 4 vCPUs (Intel Xeon).", "HSE06 single point (80 atoms, 8 k-points, spin-polarised): 7.6 min on 32 vCPUs (Intel Xeon).", "Together these used 57 vCPU-hours.", "Its runs, timed or not, include those on its pure end members."]}}